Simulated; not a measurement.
{"formula": "SrSb2F12", "space_group": "P-1", "property": "point defect", "of": {"defect": "Sb on Sr's site"}, "method": {"name": "DD-RSH-CAM supercell at one k-point, with the atoms held where r²SCAN+rVV10 left them after a search in PBEsol, and corrected for its size", "program": "Our DFT code for the hybrid's energies, with VASP 6.6.1 for the search and the defect's orbitals, our DFT code for the band gap and the permittivities, and pydefect 0.10.1 for the correction", "known_error": "This sort of defect wasn't checked systematically, but donors' levels deeper than 0.1 eV were 0.4 eV from measured ones on average, and anion vacancies' 0.2 eV. Those checks against measurement, and any on this hybrid's levels in the notes, took its energies from VASP, and weren't repeated with our DFT code's, which are used here."}, "notes": ["Charges from +3 to +1 were calculated, in a supercell of 60 atoms whose images lie 9.6 Å apart. There, at one mean-value k-point, away from Γ, VASP relaxed twelve defect structures with PBEsol, and then, with r²SCAN+rVV10, the best at each charge that the defect held. A relaxation stops, often at its first step in the second functional, once it is predicted to gain under 4 meV more in the first or 8 meV in the second, and that gain is counted. One that runs out of steps may have up to 50 meV left. The size correction (after Kumagai and Oba) uses a static permittivity of 5.1 to 7.5 by axis.", "Only the nearest neighbours are listed, so longer bonds may be left out.", "The remaining notes are on the crystal's structure and ground state.", "The gap of a halide in r²SCAN+rVV10 is typically 25 to 35% too narrow, by our tests."], "caution": "Some of these results are doubtful; see the notes after them.", "values": {"host_band_gap_eV": 11.55, "stable_charges": null, "transition_levels": [{"charges": "+3/+1", "above_valence_band_eV": 4.73, "below_conduction_band_eV": 6.82}, {"charges": "+1/0", "above_valence_band_eV": null, "below_conduction_band_eV": null}]}, "structure": {"cell": {"a": 4.785, "b": 4.815, "c": 8.762, "alpha": 100.92, "beta": 91.37, "gamma": 97.77}, "sites": [["Sr", "1a", 0, 0, 0], ["Sb", "2i", 0.4113, 0.3062, 0.7246], ["F", "2i", 0.1704, 0.9541, 0.717], ["F", "2i", 0.1295, 0.4531, 0.8615], ["F", "2i", 0.2404, 0.4049, 0.555], ["F", "2i", 0.3559, 0.3358, 0.2115], ["F", "2i", 0.3041, 0.8594, 0.3832], ["F", "2i", 0.4425, 0.7946, 0.0872]], "relaxed_in": "r²SCAN+rVV10", "starting_structure": "a guess, made by putting other elements into another crystal's structure, and relaxing or resizing it with learned potentials"}, "ground_state": {"method": "r²SCAN+rVV10", "program": "our DFT code", "energy_above_hull_meV_per_atom": 0, "magnetic_order": "none"}, "notes_on_the_results": {"notes": ["VASP then ran DD-RSH-CAM on three of the defect's structures and on the perfect cell, with the atoms held. Those are the states that were stable in r²SCAN or might become so, and the hybrid hasn't tested any other charge. The valence-band top is the perfect cell's highest level, moved by r²SCAN's step from its k-point to the true top, and the gap of 11.5 eV is DD-RSH-CAM's by our DFT code. These values leave out spin–orbit coupling, which hardly changes the ground state's gap. DD-RSH-CAM's share of exact exchange falls from 100% at short range to 45% at long range, which is the inverse of the crystal's electronic permittivity, and is half way between at 0.3 Å. Our DFT code then ran each of VASP's DD-RSH-CAM supercells again, with its own PAW files, starting from VASP's spins, and sought no other spin. The hybrid's energies and forces, the potentials for its size corrections and the perfect cell's levels are all our DFT code's. VASP's runs give only the shapes and heights of the defect's orbitals, which decide whether a state counts, and the atoms' shares of the spin.", "The study in r²SCAN has these doubts. No charge more negative than +1 was calculated. The defect may rearrange again to take more carriers, so which of those are stable isn't known. The hybrid ran only on its structures, so a level beside a charge of 0 isn't settled here either.", "As the Fermi level rises through the gap, the defect's charge seems to go from +3 to +1, then 0. (+3/+1) lies 4.73 eV above the valence-band top and 6.82 eV below the conduction-band bottom. It takes more than one electron at once (negative U), and there the charge +2 lies 1.21 eV higher. (+1/0) isn't settled: at a charge of 0, its electron might trap itself in so polar a crystal, and no distortion that would trap it was calculated. It isn't known whether the defect can turn negative.", "At a charge of +3, it has 6 F at 1.83 to 1.96 Å, where Sr had 12 F at 2.61 to 2.89 Å (of which 6 F are now 3.30 to 3.95 Å away), and lies 1.1 Å off the site, and one F atom has moved 1.4 Å towards the defect's site. At a charge of +1, it has 7 F at 2.14 to 2.97 Å, where Sr had 12 F at 2.61 to 2.89 Å (of which 5 F are now 2.84 to 3.49 Å away), and lies 0.6 Å off the site.", "At a charge of +3, DD-RSH-CAM leaves a force of 2.5 eV/Å, net of any in the perfect cell, on an atom, so that state might gain up to some tenths of an eV by relaxing.", "Where this defect's charge is +3, an atom has left its site, or a carrier lies some way off, so the defect has no clear centre. The size correction's point charge is then put at whichever of several places, among the defect's parts, makes the correction largest. One point charge describes so extended a defect only roughly, so that energy and its levels are less sure.", "At a charge of +3 at least one starting structure didn't settle, or rearranged the whole cell, and is left out.", "In the study in r²SCAN, the last hole at a charge of +3 is bound hardly more deeply, if at all, than one that traps itself in the perfect crystal, which gains 1.61 eV with its self-interaction avoided. So it may belong or pass to the host, and that charge may not be stable. In our tests on seven alkali halides, DD-RSH-CAM's gap was within 0.45 eV of the measured one in five, and 0.8 and 1.3 eV too wide in the two fluorides. So this gap may be too wide, and levels may lie nearer one edge or both than is given.", "Any figure here that rests on the energy at a charge of +2 may be only rough. The size correction takes the defect for one point charge, which fits at least one of its states there poorly.", "The remaining notes are on the crystal's structure and ground state.", "The crystal's relaxation moved far from the starting structure."]}, "run_times": {"this_property": ["Our DFT code, r²SCAN DFPT permittivity and Born charges with their ground state (15 atoms, 48 k-points, further k-points of its own for the field's response): 15 s on 16 vCPUs (AMD EPYC).", "Our DFT code, RPA@r²SCAN dielectric matrix at one q-point with its ground state (15 atoms, 4 k-points, 818 empty bands, 150 eV screening cutoff): 12 s on 16 vCPUs (AMD EPYC).", "Our DFT code, DD-RSH-CAM single point (15 atoms, 32 k-points): 45 s on 16 vCPUs (AMD EPYC).", "Our DFT code, DD-RSH-CAM's screened stand-in single point with band energies (15 atoms, 32 k-points, bands at 3 k-points): 62 s on 16 vCPUs (AMD EPYC).", "Our DFT code, r²SCAN single point (15 atoms, 48 k-points): 12 s on 4 vCPUs (AMD EPYC).", "Our DFT code, r²SCAN single point (15 atoms, 216 k-points): 10 s on 16 vCPUs (AMD EPYC).", "Our DFT code, r²SCAN single point with band energies (15 atoms, 48 k-points, bands at 175 k-points): 14 s on 16 vCPUs (AMD EPYC).", "Our DFT code, r²SCAN single point with band energies (15 atoms, 48 k-points, bands at 15 k-points): 13 s on 4 vCPUs (AMD EPYC).", "Our DFT code, HSE06 single point with band energies (15 atoms, 32 k-points, bands at 3 k-points): 63 s on 16 vCPUs (AMD EPYC).", "Our DFT code, r²SCAN single point with band energies (15 atoms, 96 k-points, bands at 4 k-points): 14 s on 4 vCPUs (AMD EPYC).", "Our DFT code, r²SCAN DFPT Γ-point phonons, permittivity and Born charges with their ground state (15 atoms, 48 k-points, further k-points of its own for the field's response): 33 s on 16 vCPUs (Intel Xeon).", "pydefect, finite-size charge corrections, 21 runs: 2 to 6 s each on 4 vCPUs (AMD EPYC), summing to 51 s.", "Our DFT code, DD-RSH-CAM single point of a supercell, 4 runs (60 atoms, 1 k-point): from 2.9 min to 12 min (spin-polarised) on 4 vCPUs (Intel Xeon), summing to 25 min.", "Its runs, timed or not, include those on the perfect crystal, and the semilocal search for the defect's structures."]}}